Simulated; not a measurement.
{"formula": "Sr2VO(AsO4)2", "space_group": "Cc", "property": "surface energy and band edges", "of": {"face": "(1 1 0)", "terminations": ["O, with O at 0.46 Å and O at 0.72 Å beneath it as cut", "2 O, with As at 0.31 Å beneath it as cut"]}, "method": {"name": "r²SCAN+U (U = 1 eV on V) on a slab", "program": "dft"}, "notes": ["The cut parts a slightly buckled plane of atoms, and a face that ends in the whole plane can have very different values.", "The slab's two sides differ, so its energy and stress are their means, and any pair of numbers is in the order of the terminations.", "With a U, the d or f electrons at a face may have several states, and no other was sought.", "The slab is bare and stoichiometric. A learned potential (PET-OMat) chose its cut.", "The remaining notes are on the crystal's structure and ground state.", "r²SCAN+U can choose the wrong magnetic order, or give one to a crystal that really has none.", "A U can give moments to a compound with one d electron that really has none, as it does the metal SrVO₃, and VO₂, whose ions really pair."], "caution": "Some of these results are doubtful; see the notes after them.", "structure": {"cell": {"a": 7.52, "b": 16.302, "c": 6.883, "beta": 120.27}, "sites": [["Sr", "4a", 0, 0.0447, 0], ["Sr", "4a", 0.0018, 0.3756, 0.4964], ["V", "4a", 0.2239, 0.2447, 0.2221], ["As", "4a", 0.0022, 0.4224, 0], ["As", "4a", 0.002, 0.1623, 0.5014], ["O", "4a", 0.1134, 0.1023, 0.7305], ["O", "4a", 0.1415, 0.3606, 0.2302], ["O", "4a", 0.172, 0.2258, 0.48], ["O", "4a", 0.1715, 0.4812, 0.9773], ["O", "4a", 0.3292, 0.0219, 0.5242], ["O", "4a", 0.3383, 0.2702, 0.0203], ["O", "4a", 0.37, 0.1386, 0.2675], ["O", "4a", 0.3865, 0.3983, 0.774], ["O", "4a", 0.5036, 0.2871, 0.5095]], "relaxed_in": "r²SCAN+U (U = 1 eV on V)", "starting_structure": "a calculated one from the Materials Project", "slab": {"atoms": 84, "thickness_A": 18.1, "surface_cell": {"a": 6.88, "b": 8.98, "gamma": 77.8}}}, "values": {"mean_surface_energy_J_per_m2": null, "ionisation_energy_eV": null, "electron_affinity_eV": null}, "ground_state": {"method": "r²SCAN+U", "program": "dft", "energy_above_hull_meV_per_atom": 0, "magnetic_order": "ferromagnetic", "kind_of_order_is_decided_in_this_method": false}, "notes_on_the_results": {"notes": ["Those differ slightly, which adds to the error of any difference between the runs, and can by itself fail a check.", "As cut, the slab has an electric field inside, from a polar cut or from charge that passes between its sides, and it wasn't relaxed. Another termination of this face needn't have one. Such a field tilts a slab's levels, and makes its energy depend on its thickness. So its figures are unreliable, and none is given as a value.", "The cut breaks 11.6 Sr–O (2.57 to 2.88 Å), 3.3 V–O (1.65 to 1.99 Å) and 1.7 As–O (1.71 Å) bonds per nm², besides 3.3 Sr–O (3.21 Å) contacts, for the two new faces together.", "The remaining notes are on the crystal's structure and ground state.", "The magnetic order is undecided, since the lowest states are too close to rank with confidence.", "The gap depends on the order: in r²SCAN+U and on the same k-points, another state, with opposed spins and no net moment, has a gap that is 0.09 eV wider."], "on_the_method": {"known_error": "None applies, since it gives no value."}}, "run_times": {"this_property": ["The learned potential PET-OMat, first guess at the structure, which DFT may not use (28 atoms): 15 s on 4 vCPUs (AMD EPYC).", "The learned potential PET-OMat, screening and relaxations of candidate slabs, 5 runs: from 89 s (at most 96 atoms, 1 face) to 8.1 min (at most 200 atoms, 7 faces) on 16 vCPUs, summing to 21 min.", "r²SCAN+U single point, 21 runs (spin-polarised): from 9 s (28 atoms, 3×3×3 k-mesh) to 13 min (84 atoms, 56 k-points, cell with vacuum) on 16 vCPUs, summing to 1.7 h.", "r²SCAN+U single point (168 atoms, 32 k-points, spin-polarised, cell with vacuum): 26 min on 32 vCPUs (Intel Xeon).", "r²SCAN+U relaxation in a fixed cell, 9 runs (spin-polarised): from 37 s (28 atoms, 45 k-points, 7 steps) to 54 min (168 atoms, 8 k-points, cell with vacuum, 7 steps) on 16 vCPUs, summing to 74 min.", "r²SCAN+U single point with band energies, 3 runs (spin-polarised): from 11 s (28 atoms, 3×3×3 k-mesh, bands at 1 k-point) to 9.0 min (168 atoms, 8 k-points, bands at 17 k-points, cell with vacuum) on 16 vCPUs, summing to 12 min.", "HSE06 single point with band energies (28 atoms, 3×3×3 k-mesh, bands at 2 k-points, spin-polarised): 61 s on 16 vCPUs (AMD EPYC).", "HSE06 single point (112 atoms, 3 k-points, spin-polarised, cell with vacuum): 4.4 h on 32 vCPUs (Intel Xeon).", "HSE06 single point (56 atoms, 4 k-points, spin-polarised, cell with vacuum): 49 min on 16 vCPUs (Intel Xeon).", "r²SCAN+U single point (84 atoms, 56 k-points, spin-polarised, cell with vacuum): 34 min on 32 vCPUs (Intel Xeon).", "Together these used 241 vCPU-hours.", "These runs were for 5 cuts of its faces together."]}}